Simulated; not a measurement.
{"formula": "CdS", "space_group": "P6_3mc", "property": "the optical frequencies, with the atoms that move in each", "method": {"name": "lattice dynamics at Γ, starting from the crystal as relaxed in SCAN", "program": "VASP 6.6.1", "run_in": "SCAN", "as_run": ["VASP calculated the vibrations at Γ from displacements in SCAN, for the relaxed crystal."], "in_general": "The harmonic frequencies at the zone centre of the primitive cell are calculated in the ground state's own method and magnetic order, for a metal or an insulator. They leave out the longitudinal shift, anharmonicity and the rest of the zone, so they can't show that a crystal is stable. Against 15 or more crystals' measurements, r²SCAN's and HSE06's highest frequency was typically 2 or 3% off, more if soft. Our DFT code gives the force constants, or VASP the forces on displaced atoms, from which our own scripts take them. The scripts impose the crystal's symmetry and the acoustic sum rule, and find the modes."}, "notes": ["VASP calculated the vibrations at Γ from displacements in SCAN, for the relaxed crystal."], "values": {"lowest_optical_vibration_at_Γ_in_cm⁻¹": 43, "highest_vibration_at_Γ_without_the_longitudinal_shift_in_cm⁻¹": 293}, "structure": {"cell": {"a": 4.151, "c": 6.741}, "sites": [["Cd", "2b", "1/3", "2/3", 0], ["S", "2b", "1/3", "2/3", 0.3769]], "relaxed_in": "SCAN", "starting_structure": "a measured one from the Crystallography Open Database"}, "notes_on_the_results": {"notes": ["Optical vibrations at Γ in cm⁻¹, each with the element that has the largest share of its kinetic energy: 43 (×2, 83% Cd), 133 (98% Cd), 220 (78% S), 233 (×2, 78% S), 247 (×2, 83% S), 293 (98% S). In a polar crystal these are the transverse frequencies.", "Each element's frequency in cm⁻¹, if one of its atoms moved in every primitive cell, all in step, with the other atoms held, as a root mean square over sites and directions: Cd 114 and S 227. The root mean square of all the frequencies at Γ, with the three acoustic ones as zero, is 179 cm⁻¹."]}, "run_times": {"this_calculation": ["VASP, SCAN forces in one displaced cell for Γ phonons, 4 runs (4 atoms, 196 k-points): 41 to 65 s each on 16 vCPUs (AMD EPYC), summing to 3.5 min."]}}